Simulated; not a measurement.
{"formula": "Y2SiS5", "space_group": "P2_1/c", "property": "electric field gradients and quadrupole couplings", "method": {"name": "r²SCAN", "program": "dft", "known_error": "In our tests on 74 crystals, 83 quadrupole couplings of various elements lay typically 10% from the measured ones, and within 25% four times in five, though small ones can be far off."}, "notes": ["The gradients are for atoms at rest. Vzz is the tensor's principal value of largest size. A coupling is the size of eQVzz/h, for the isotope's tabulated quadrupole moment Q (Stone, IAEA, INDC(NDS)-0833, 2021). A site's number counts its element's sites in the structure's order.", "The remaining notes are on the crystal's structure and ground state.", "The gap in r²SCAN is typically 20 to 30% too narrow, by our tests."], "caution": "Some of these results are doubtful; see the notes after them.", "values": {"sites": {"Y1": {"Vzz_1e21_V_per_m2": -6.8, "asymmetry": 0.41}, "Y2": {"Vzz_1e21_V_per_m2": 4.63, "asymmetry": 0.95}, "Si": {"Vzz_1e21_V_per_m2": -2.22, "asymmetry": 0.83}, "S1": {"Vzz_1e21_V_per_m2": 7.95, "asymmetry": 0.46, "Vzz_axis": "towards a neighbouring Si", "isotope": "33S", "quadrupole_coupling_size_MHz": 13.3, "highest_NQR_line_MHz": 6.91}, "S2": {"Vzz_1e21_V_per_m2": -2.49, "asymmetry": 0.33, "Vzz_axis": "at 55° to its shortest bond (to Y)", "isotope": "33S", "quadrupole_coupling_size_MHz": 4.17, "highest_NQR_line_MHz": 2.12}, "S3": {"Vzz_1e21_V_per_m2": 9.35, "asymmetry": 0.31, "Vzz_axis": "towards a neighbouring Si", "isotope": "33S", "quadrupole_coupling_size_MHz": 15.7, "highest_NQR_line_MHz": 7.97}, "S4": {"Vzz_1e21_V_per_m2": 8.29, "asymmetry": 0.07, "Vzz_axis": "towards a neighbouring Si", "isotope": "33S", "quadrupole_coupling_size_MHz": 13.9, "highest_NQR_line_MHz": 6.96}, "S5": {"Vzz_1e21_V_per_m2": 10.6, "asymmetry": 0.34, "Vzz_axis": "towards a neighbouring Si", "isotope": "33S", "quadrupole_coupling_size_MHz": 17.7, "highest_NQR_line_MHz": 9.03}}}, "structure": {"cell": {"a": 7.377, "b": 12.224, "c": 7.635, "beta": 101.42}, "sites": [["Y", "4e", 0.1607, 0.1663, 0.1316], ["Y", "4e", 0.238, 0.5922, 0.042], ["Si", "4e", 0.3346, 0.6158, 0.594], ["S", "4e", 0.1317, 0.7061, 0.6985], ["S", "4e", 0.1342, 0.1204, 0.499], ["S", "4e", 0.1686, 0.5288, 0.3805], ["S", "4e", 0.4197, 0.008, 0.2831], ["S", "4e", 0.4652, 0.2292, 0.9498]], "relaxed_in": "r²SCAN", "starting_structure": "a guess, made by putting other elements into another crystal's structure, and relaxing or resizing it with learned potentials"}, "ground_state": {"method": "r²SCAN", "program": "dft", "energy_above_hull_meV_per_atom": 34, "magnetic_order": "none"}, "notes_on_the_results": {"notes": ["By Löwdin's projections, S3's p orbital along the axis of Vzz holds 1.37 electrons, and the two across it 1.67 each on average; S4's p orbital along the axis of Vzz holds 1.39 electrons, and the two across it 1.66 each on average; S5's p orbital along the axis of Vzz holds 1.34 electrons, and the two across it 1.69 each on average. These counts move charge from anions to cations, so they compare only between sites with like neighbours, and to about 0.03 electron. In our tests such counts followed large changes of a gradient, but not always those of about 10%.", "Where the asymmetry is near 1, Vzz's sign and axis say little."]}, "run_times": {"this_property": ["r²SCAN single point with electric field gradients (32 atoms, 60 k-points): 8 s on 16 vCPUs (AMD EPYC).", "r²SCAN single point (32 atoms, 60 k-points): 26 s on 16 vCPUs (AMD EPYC).", "Together these used 9.1 vCPU-minutes."]}}